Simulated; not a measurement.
{"title": "Co-reactant's ligand exchange, on α-cristobalite SiO₂(101) with 4.9 single silanols per nm²: first GaEt₃ binds at O–H and loses Et as C₂H₆; and in this step H₂O₂ replaces the grafted group's Et with OOH, releasing C₂H₆", "sort": "co-reactant's ligand exchange", "process": "Steps of this sort occur in a co-reactant's half-cycle of atomic layer deposition. These molecules and this surface are one of many combinations that were calculated for comparison, and need not be a working process.", "equation": "O–GaEt₂* + H₂O₂ → O–GaEt(OOH)* + C₂H₆", "notation": "A star marks what is bound to the surface. The atoms before a grafted atom count the surface's hydrogens that its ligands have taken, and it may be bonded to more. Et is ethyl.", "surface": "α-cristobalite SiO₂(101) with 4.9 single silanols per nm², carrying the product of O–H* + GaEt₃ → O–GaEt₂* + C₂H₆. Its Ga atom is bonded to one O and one OH of the face's own", "molecules": ["GaEt₃, triethylgallium (TEGa)", "H₂O₂, hydrogen peroxide", "C₂H₆, ethane"], "series": [{"series": "on α-cristobalite SiO₂(101) with 4.9 single silanols per nm²: first MEt₃ binds at O–H and loses Et as C₂H₆; and in this step H₂O₂ replaces the grafted group's Et with OOH, releasing C₂H₆", "what_changes": "the central atom M", "here": "Ga"}, {"series": "on α-cristobalite SiO₂(101) with 4.9 single silanols per nm²: first GaL₃ binds at O–H and loses L as HL; and in this step H₂O₂ replaces the grafted group's L with OOH, releasing HL", "what_changes": "the ligand L", "here": "Et"}, {"series": "on α-cristobalite SiO₂(101) with 4.9 single silanols per nm²: first GaEt₃ binds at O–H and loses Et as C₂H₆; and in this step HY replaces the grafted group's Et with Y, releasing C₂H₆", "what_changes": "the molecule HY", "here": "H₂O₂"}], "method": {"slab": "The slab was cut from the bulk crystal, with two sheets of tetrahedra. Its lowest layers are held at the bulk's places, and their cut bonds are capped with H. Its top was annealed with the learned potential PET-MAD-S 1.6, and r²SCAN+rVV10 then chose among several forms. The cell has r²SCAN+rVV10's own lattice constants. For this record DFT relaxed all but the 40 held atoms of the slab's 126 (GaSi₃₂C₄H₂₅O₆₄), in a periodic cell of 12.86 by 12.86 Å at 99° (1.63 nm²) that is 25 Å high. Any DFT that went into making the slab beforehand, as for its lattice constants, was done in our DFT code, another plane-wave PAW code.", "dft": "Plane-wave PAW DFT in VASP 6.6.1, with a cutoff of 500 eV, the Γ point alone, Gaussian smearing of 0.01 eV and a dipole correction. Each gas is one molecule in a box, at the same cutoff. The PAW datasets are VASP's C_GW_new, Ga_d, H_GW, O_GW_new and Si, whose projectors are applied in real space on slabs. Structures were converged on r²SCAN+rVV10's own forces, to 0.03 eV/Å unless a doubt says otherwise, by our optimiser, in which a learned potential only chooses the next point. Each energy is then a single point from a fresh start, with its total moment held at a whole number. Where a closed shell on a slab had orbitals that polarise easily, or a narrow gap, a start with opposed moments was tried too, and a triplet if that won, if the gap was narrow or, in r²SCAN+rVV10, if one atom had filled and empty levels close together. A molecule with a small gap was tried at other total moments. Other methods began from r²SCAN+rVV10's moments, and on a slab kept an open shell's total. The lowest state is given, and that search can miss a lower one. The values in HSE06-D3(BJ), rev-vdW-DF2 and RPBE are such single points on r²SCAN+rVV10's structures, and not those methods' own minima or saddles. RPBE has no dispersion term, so can put a state that dispersion binds, as it does a large adsorbed molecule, far too high. Short launches in RPBE start each run, seed its spins, and print the charges of r²SCAN+rVV10's orbitals, which they then hold still. Their energies and forces, of which VASP can warn, aren't used.", "search": "Paths were searched with the potential PET-MAD (PET-MAD-S 1.6, learned from r²SCAN without spin), with D3(BJ) added. From 6 choices of reacting atoms it relaxed 222 poses with the bonds half made, tried to climb from 32 of them to saddles, and drove the bonds from 20 other starts, and found 32 paths, repeats included. The choices were of these sorts: at the grafted Ga, with the molecule's hydrogen going straight to the Et; at the grafted Ga, with the molecule's proton passed on by an OH bonded to one Si; at the grafted Ga, with the molecule's proton passed on by an OH bonded to one Ga and one Si. A second learned potential made 178 further searches for saddles and relaxed 200 poses of the adsorbed gas. 10 of the lowest paths were then tried in DFT. The record gives one that runs downhill from the gas if there is one, and otherwise the lowest, preferring those without side reactions. Each saddle has a negative curvature in DFT, and was followed down on both sides. A lower path, or another reaction altogether, may exist. Any barrier between the gas and the path's start wasn't searched for in DFT.", "clusters": "A value “on a cluster” is the slab's in HSE06-D3(BJ), plus the named method's less HSE06-D3(BJ)'s on C3H19GaO5Si2, which is cut from each structure around the reacting atoms, with H on its 8 cut bonds. A gas is its own cluster. Those runs are PySCF's, all-electron and scalar-relativistic (X2C), with density fitting and no counterpoise correction. The functionals are in x2c-TZVPPall with added diffuse functions, and the VV10 and rVV10 terms are evaluated on densities that were converged without them. Whatever the cluster leaves out, such as most of a molecule's binding by dispersion, stays the hybrid's. As a test of the cut, the change from r²SCAN+rVV10 to HSE06-D3(BJ) in the barrier differs by 0.01 eV between cluster and slab, or 1% of that value. In six other cases, ωB97M-V's values on a cluster lay a mean 0.07 eV (6%) from its values on the whole slab in our DFT code, mostly binding more, and 0.19 eV (25%) for one adsorption.", "zero_point_terms": "They are harmonic, from the vibrations of 14 atoms at and around the reacting bonds, with all the others held. Each is for r²SCAN+rVV10's own states, and needn't suit a method whose value is between others. None is given for a value whose free molecule isn't wholly among those atoms. DFT's are from central differences of 0.03 Å, which soften the turning of an X–H, so that a free H₂'s or HF's reads up to about 200i cm⁻¹. "}, "known_errors": ["This sort of step missed our check against measurements. Against 4 measured apparent activation energies, of silanes with silica's OH and of water with Al–CH₃, with zero-point terms added, r²SCAN+rVV10 was off by 0.27 eV on average (31% of their mean size), and too low in 2. On the same structures the error was 0.26 eV (30%) in HSE06-D3(BJ), 0.28 eV (33%) in rev-vdW-DF2, 0.48 eV (56%) in RPBE. Of 5 differences over 0.3 eV between those cases, r²SCAN+rVV10 had the right sign in 3, and was off by 0.45 eV (55%) on average. One reference was measured in supercritical CO₂, and one is our slope through two measured rates. No barrier of a metal precursor, or on a nitride, was checked. As a rough test of energies, one molecule's ligand exchanges in r²SCAN+rVV10 released this share of a whole cycle's measured heat, which includes the film's condensation: 72% for Al₂O₃. These checks, and any counts of repeated searches, are from calculations in our DFT code, another code. On our DFT code's structures for 81 cases, VASP's barriers and energies differed from that code's by a mean 0.016 eV in r²SCAN+rVV10 (1.4% of their mean size), by 0.009 eV or less in HSE06-D3(BJ) and RPBE (under 1%), and by 0.031 eV in rev-vdW-DF2 (3%). In the 38 quickest of 64 cases that were repeated whole, r²SCAN+rVV10's values differed by a median 0.013 eV (1%). But three of those searches ended with another path or site, and had values up to fourfold, or 1.5 eV, apart.", "In 97 random steps of this kind, searched with one potential, a second search with twice the tries found a path more than 0.1 eV lower, or one with no barrier, in 16, where barriers averaged 0.9 eV. Three slower ones hadn't ended, and neither search can find a mechanism that wasn't among its routes.", "In our DFT code, a finer k-mesh moved barriers and reaction energies by under 0.01 eV on average (under 1%), and by 0.17 eV at most.", "Energies are electronic ones, extrapolated to no smearing, with no zero-point, thermal or entropy terms and no spin–orbit coupling. They hold for this slab and coverage, and the slab's size wasn't varied for this case."], "reacting_bonds": {"site_and_mechanism": "at the grafted Ga, with the molecule's proton passed on by an OH bonded to one Si", "bonds_to_form": ["Ga112–O127", "H129–O105", "H109–C121"], "bonds_to_break": ["O127–H129", "O105–H109", "Ga112–C121"]}, "outcome": "One saddle was found on the path.", "values": [{"quantity": "barrier", "definition": "The energy of the saddle less that of the adsorbed complex. The path itself starts 0.09 eV above the latter, and no barrier between those two was calculated.", "eV": {"r²SCAN+rVV10": 1.01, "HSE06-D3(BJ)": 1.17, "rev-vdW-DF2": 1.0, "RPBE": 1.29, "ωB97M-V on a cluster": 1.29}, "agreement": "The slab's 3 methods with dispersion span 0.17 eV, or 17% of r²SCAN+rVV10's value.", "zero_point_term_to_add_eV": {"r²SCAN+rVV10": -0.15}}, {"quantity": "saddle's energy from the gas", "definition": "The energy of the saddle less that of the reactants apart. It's negative where the saddle lies below the gas's level.", "eV": {"r²SCAN+rVV10": 0.14, "HSE06-D3(BJ)": 0.37, "rev-vdW-DF2": 0.24, "RPBE": 0.91, "ωB97M-V on a cluster": 0.52}, "agreement": "The slab's 3 methods with dispersion agree on the sign, and span 0.23 eV, or 164% of r²SCAN+rVV10's value. RPBE, without dispersion, has the same sign as r²SCAN+rVV10."}, {"quantity": "reverse barrier", "definition": "The energy of the saddle less that of the path's end.", "eV": {"r²SCAN+rVV10": 1.13, "HSE06-D3(BJ)": 1.22, "rev-vdW-DF2": 1.13, "RPBE": 1.47, "ωB97M-V on a cluster": 1.36}, "agreement": "The slab's 3 methods with dispersion span 0.09 eV, or 8% of r²SCAN+rVV10's value.", "zero_point_term_to_add_eV": {"r²SCAN+rVV10": -0.12}}, {"quantity": "adsorption energy", "definition": "The energy of the adsorbed complex less that of the reactants apart. It's negative where the gas binds. The value includes a change of the surface's own, in which O104–Ga112 parted. Only places near the reacting sites were searched.", "eV": {"r²SCAN+rVV10": -0.88, "HSE06-D3(BJ)": -0.79, "rev-vdW-DF2": -0.76, "RPBE": -0.38, "ωB97M-V on a cluster": -0.77}, "agreement": "The slab's 3 methods with dispersion agree on the sign, and span 0.12 eV, or 14% of r²SCAN+rVV10's value. RPBE, without dispersion, has the same sign as r²SCAN+rVV10."}, {"quantity": "reaction energy", "definition": "The energy of the products apart less that of the reactants apart. It's negative where the step releases energy. The surface after was relaxed from this path's end, and may not be in its lowest form.", "eV": {"r²SCAN+rVV10": -0.93, "HSE06-D3(BJ)": -0.78, "rev-vdW-DF2": -0.83, "RPBE": -0.99, "ωB97M-V on a cluster": -0.8}, "agreement": "The slab's 3 methods with dispersion agree on the sign, and span 0.15 eV, or 16% of r²SCAN+rVV10's value. RPBE, without dispersion, has the same sign as r²SCAN+rVV10."}, {"quantity": "reaction energy to the lowest product found", "definition": "The same equation's energy, to the lowest product of a separate search over sites and conformers, which a learned potential proposed and DFT relaxed. No path to that product was calculated. This case's series take this value. Its route or site, before it relaxed: at the grafted Ga, with the molecule's hydrogen going straight to the Et. In it Ga112 is bonded to O98, O127, C114 and O104; O127 is bonded to O128 and Ga112.", "eV": {"r²SCAN+rVV10": -1.16, "HSE06-D3(BJ)": -1.05, "rev-vdW-DF2": -1.1, "RPBE": -1.29}, "agreement": "The slab's 3 methods with dispersion agree on the sign, and span 0.11 eV, or 9% of r²SCAN+rVV10's value. RPBE, without dispersion, has the same sign as r²SCAN+rVV10."}, {"quantity": "reaction energy before anything leaves", "definition": "The energy of the path's end less that of the reactants apart.", "eV": {"r²SCAN+rVV10": -0.99, "HSE06-D3(BJ)": -0.85, "rev-vdW-DF2": -0.9, "RPBE": -0.56, "ωB97M-V on a cluster": -0.85}, "agreement": "The slab's 3 methods with dispersion agree on the sign, and span 0.14 eV, or 14% of r²SCAN+rVV10's value. RPBE, without dispersion, has the same sign as r²SCAN+rVV10."}, {"quantity": "desorption energy of what leaves", "definition": "The energy of the products apart less that of the path's end. It includes the surface's relaxation afterwards, and no barrier to it was searched for.", "eV": {"r²SCAN+rVV10": 0.06, "HSE06-D3(BJ)": 0.07, "rev-vdW-DF2": 0.06, "RPBE": -0.42, "ωB97M-V on a cluster": 0.04}, "agreement": "The slab's 3 methods with dispersion agree on the sign, and span 0.01 eV. RPBE, without dispersion, has the opposite sign to r²SCAN+rVV10."}], "rate_constants": {"about": "log₁₀ of rates in s⁻¹ over one saddle at one site, by harmonic transition-state theory. Each takes its method's energies, and r²SCAN+rVV10's quantum vibrations of the atoms that the zero-point terms cover, with those under 50 cm⁻¹ raised to that. The spread is that of the methods with dispersion. It isn't the whole error, since tunnelling, other paths, anharmonic motion and the other atoms' entropy are left out. None is given where a barrier is too low for the theory, or from a molecule that the method binds by under 3kT. They haven't been checked against measurements, and aren't rates of growth or etching.", "tables": [{"of": "From the adsorbed complex over the saddle. The molecule can desorb instead, so this doesn't rank gases by how readily they react.", "rates": [{"celsius": 100, "log10_per_second": {"r²SCAN+rVV10": 0.7, "HSE06-D3(BJ)": -1.4, "rev-vdW-DF2": 0.9, "RPBE": -3.0, "ωB97M-V on a cluster": -3.0}, "spread_in_decades": 3.9}, {"celsius": 200, "log10_per_second": {"r²SCAN+rVV10": 3.1, "HSE06-D3(BJ)": 1.5, "rev-vdW-DF2": 3.3, "RPBE": 0.2, "ωB97M-V on a cluster": 0.2}, "spread_in_decades": 3.1}, {"celsius": 300, "log10_per_second": {"r²SCAN+rVV10": 4.7, "HSE06-D3(BJ)": 3.4, "rev-vdW-DF2": 4.9, "RPBE": 2.4, "ωB97M-V on a cluster": 2.4}, "spread_in_decades": 2.5}, {"celsius": 400, "log10_per_second": {"r²SCAN+rVV10": 5.9, "HSE06-D3(BJ)": 4.7, "rev-vdW-DF2": 6.0, "RPBE": 3.8, "ωB97M-V on a cluster": 3.8}, "spread_in_decades": 2.2}]}]}, "notes": ["HSE06-D3(BJ)'s exact exchange is on VASP's coarser grid (PRECFOCK = Fast). "], "states": {"about": "All of these are r²SCAN+rVV10's, unless a key names another method. An atom's number is its place in the cell, and a bonded neighbour is any atom within about 1.3 times the sum of the covalent radii, which at a saddle can be a mere contact. Energies count from the surface before the step, with any arriving gas far away. An imaginary wavenumber is from DFT's curvature along a direction that the optimiser's model gave, so its size is roughly a lower limit. Stiff vibrations are the harmonic ones above 1300 cm⁻¹, of the atoms around the reacting bonds alone. A slab's gap and edges are those of the whole thin slab at its k-points, surface states and underside included, so they aren't the material's own. Where a molecule has no bound empty level, its LUMO is a state of its box. The dipole is the whole cell's, and is positive where its positive end is on top. Bader's charges are from VASP's smooth valence density, in basins that critic2 found, and in tests lay up to 0.23 e from those of our DFT code (about 6% of Si's, and 10% of H's). ", "in_order": [{"state": "the surface before the step", "is": "a minimum", "lengths_Å": {"H109–C121": 2.82, "O105–H109": 0.97, "Ga112–C121": 1.96}, "stiff_vibrations_per_cm": [1451, 3015, 3057, 3581], "bonded_neighbours_Å": {"O105": "H109 0.97, Si82 1.63", "H109": "O105 0.97", "Ga112": "O98 1.90, O104 2.25, C114 1.96, C121 1.96", "C121": "H125 1.10, H126 1.10, C120 1.53, Ga112 1.96"}, "bader_charges_e": {"O105": -1.5, "H109": 0.69, "Ga112": 1.44, "C121": -0.35}, "gap_eV": {"r²SCAN+rVV10": 4.67, "HSE06-D3(BJ)": 5.45}, "band_edges_from_the_vacuum_eV": {"r²SCAN+rVV10": {"highest_filled": -6.14, "lowest_empty": -1.47}, "HSE06-D3(BJ)": {"highest_filled": -6.72, "lowest_empty": -1.28}}, "dipole_e_Å": 0.04}, {"state": "the arriving gas", "is": "a molecule of H₂O₂", "lengths_Å": {"O127–H129": 0.97}, "stiff_vibrations_per_cm": [1383, 3729], "bonded_neighbours_Å": {"O127": "H129 0.97, O128 1.45", "H129": "O127 0.97"}, "bader_charges_e": {"O127": -0.61, "H129": 0.61}, "homo_lumo_gap_eV": {"r²SCAN+rVV10": 5.93, "HSE06-D3(BJ)": 7.35}}, {"state": "the adsorbed complex", "is": "a minimum off the path, the lowest that was found with the gas whole, which may lie at another site", "energy_eV": -0.88, "lengths_Å": {"O127–H129": 1.0, "O127–Ga112": 2.09, "H129–O104": 1.62}, "stiff_vibrations_per_cm": [1448, 1489, 3005, 3059, 3180, 3666], "bonded_neighbours_Å": {"O104": "H108 0.96, Si81 1.64", "Ga112": "O98 1.90, O127 2.09, C121 1.96, C114 1.97", "O127": "H129 1.00, O128 1.45, Ga112 2.09", "H129": "O127 1.00"}, "bader_charges_e": {"O104": -1.46, "Ga112": 1.45, "O127": -0.8, "H129": 0.76, "sum over the atoms from the gas": 0.0}, "gap_eV": {"r²SCAN+rVV10": 4.47, "HSE06-D3(BJ)": 5.23}, "dipole_e_Å": -0.01, "other_bonds_since_the_reactants": "O104–Ga112 parted"}, {"state": "the path's start", "is": "a minimum", "energy_eV": -0.79, "lengths_Å": {"Ga112–O127": 2.17, "H129–O105": 1.71, "H109–C121": 3.66, "O127–H129": 1.0, "O105–H109": 0.97, "Ga112–C121": 1.96}, "other_bonds_since_the_reactants": "O104–Ga112 parted"}, {"state": "the saddle", "is": "a saddle", "energy_eV": 0.14, "lengths_Å": {"Ga112–O127": 2.08, "H129–O105": 1.41, "H109–C121": 1.38, "O127–H129": 1.06, "O105–H109": 1.3, "Ga112–C121": 2.15}, "angles_deg": {"H129–O127–Ga112": 96, "C121–Ga112–O127": 92, "O127–H129–O105": 156, "H109–O105–H129": 83, "O105–H109–C121": 162, "Ga112–C121–H109": 71}, "imaginary_wavenumber_per_cm": 1180, "stiff_vibrations_per_cm": [1369, 1391, 1485, 1653, 2219, 3002, 3057], "bonded_neighbours_Å": {"O105": "Si82 1.60", "H109": "C121 1.38", "Ga112": "O98 1.84, O127 2.08, C114 1.95, C121 2.15", "C121": "H126 1.10, H125 1.10, H109 1.38, C120 1.55, Ga112 2.15", "O127": "H129 1.06, O128 1.45, Ga112 2.08", "H129": "O127 1.06"}, "bader_charges_e": {"O105": -1.46, "H109": 0.42, "Ga112": 1.57, "C121": -0.5, "O127": -0.7, "H129": 0.68}, "gap_eV": {"r²SCAN+rVV10": 5.09, "HSE06-D3(BJ)": 6.27}, "dipole_e_Å": 0.25, "other_bonds_since_the_reactants": "O104–Ga112 parted"}, {"state": "the path's end", "is": "a minimum", "energy_eV": -0.99, "lengths_Å": {"Ga112–O127": 1.87, "H129–O105": 0.98, "H109–C121": 1.11, "O127–H129": 1.68, "O105–H109": 2.73, "Ga112–C121": 2.93}, "stiff_vibrations_per_cm": [1361, 1456, 1477, 2902, 3053, 3105, 3327], "bonded_neighbours_Å": {"O105": "H129 0.98, Si82 1.59", "H109": "C121 1.11", "Ga112": "O98 1.80, O127 1.87, C114 1.93", "C121": "H126 1.09, H125 1.09, H109 1.11, C120 1.52", "O127": "O128 1.47, Ga112 1.87", "H129": "O105 0.98"}, "bader_charges_e": {"O105": -1.55, "H109": -0.11, "Ga112": 1.57, "C121": 0.11, "O127": -0.63, "H129": 0.73}, "gap_eV": {"r²SCAN+rVV10": 4.68, "HSE06-D3(BJ)": 6.12}, "dipole_e_Å": 0.28, "other_bonds_since_the_reactants": "O104–Ga112 parted"}, {"state": "the surface after the step", "is": "a minimum", "lengths_Å": {"Ga112–O127": 1.87, "H129–O105": 0.98, "O127–H129": 2.15}, "stiff_vibrations_per_cm": [3573], "bonded_neighbours_Å": {"O105": "H129 0.98, Si82 1.66, Ga112 2.18", "Ga112": "O98 1.83, O127 1.87, O105 2.18, C114 1.93", "O127": "O128 1.47, Ga112 1.87", "H129": "O105 0.98"}, "bader_charges_e": {"O105": -1.47, "Ga112": 1.63, "O127": -0.64, "H129": 0.68}, "gap_eV": {"r²SCAN+rVV10": 4.47, "HSE06-D3(BJ)": 5.68}, "band_edges_from_the_vacuum_eV": {"r²SCAN+rVV10": {"highest_filled": -6.22, "lowest_empty": -1.75}, "HSE06-D3(BJ)": {"highest_filled": -7.23, "lowest_empty": -1.54}}, "dipole_e_Å": -0.2, "other_bonds_since_the_reactants": "O105–Ga112 formed, and O104–Ga112 parted"}, {"state": "the leaving gas", "is": "a molecule of C₂H₆", "lengths_Å": {"H109–C121": 1.09}, "stiff_vibrations_per_cm": [1401, 1494, 1496, 3026, 3092, 3095], "bonded_neighbours_Å": {"H109": "C121 1.09", "C121": "H126 1.09, H125 1.09, H109 1.09, C120 1.52"}, "bader_charges_e": {"H109": -0.01, "C121": 0.08}, "homo_lumo_gap_eV": {"r²SCAN+rVV10": 8.33, "HSE06-D3(BJ)": 8.77}}]}, "structures": {"about": "Positions in Å of the reacting groups and the atoms that hold them, with the vacuum along +z. The slab is periodic in its plane, so two bonded atoms may be printed a cell apart. The minima and saddles are r²SCAN+rVV10's.", "the path's start": "Si82 3.43 2.74 12.79; O98 3.18 -1.40 13.91; O105 3.33 2.16 14.33; H109 4.18 2.19 14.78; Ga112 3.41 -1.59 15.78; C114 2.17 -2.94 16.47; C120 5.43 0.57 16.23; C121 5.05 -0.87 16.58; H122 6.39 0.85 16.67; H123 5.52 0.69 15.15; H124 4.69 1.28 16.62; H125 4.91 -0.97 17.67; H126 5.87 -1.54 16.32; O127 2.23 0.23 15.87; O128 1.11 -0.08 15.02; H129 2.65 0.96 15.35; H130 1.58 -0.55 14.28", "the saddle": "Si82 3.39 2.71 12.83; O98 3.26 -1.22 13.76; O105 3.34 2.02 14.27; H109 4.32 1.37 14.82; Ga112 4.06 -0.68 15.33; C114 4.44 -2.10 16.61; C120 6.12 2.26 15.22; C121 5.33 1.02 15.69; H122 7.01 2.38 15.85; H123 6.45 2.16 14.19; H124 5.52 3.16 15.29; H125 4.98 1.17 16.72; H126 6.06 0.20 15.71; O127 2.35 0.41 15.78; O128 1.19 -0.22 15.18; H129 2.55 1.22 15.12; H130 1.61 -0.66 14.40", "the path's end": "Si82 3.42 2.77 12.86; O98 3.21 -1.43 13.80; O105 3.35 2.32 14.39; H109 5.26 0.52 15.15; Ga112 3.73 -1.11 15.50; C114 4.71 -2.36 16.61; C120 6.49 2.22 15.57; C121 5.66 1.03 16.04; H122 6.93 2.74 16.42; H123 7.31 1.89 14.92; H124 5.87 2.92 15.01; H125 4.82 1.35 16.67; H126 6.26 0.31 16.60; O127 2.52 0.27 15.84; O128 1.26 -0.13 15.20; H129 2.93 1.56 14.85; H130 1.57 -0.47 14.33"}, "run_times": ["search for the lowest product with the learned potential PET-MAD and D3(BJ), 2 runs (130 to 134 atoms): 659 to 920 s each on 16 vCPUs (AMD EPYC).", "first guesses at the step's saddles with the learned potential PET-MAD and D3(BJ), 2 runs (130 to 134 atoms): 461 to 637 s each on 16 vCPUs (AMD EPYC, Intel Xeon).", "relaxations with a learned potential, and not DFT, 3 runs (122 to 130 atoms): 48 to 57 s each on one shared H100.", "checks of the proposed structures with the learned potential PET-MAD and D3(BJ), 3 runs (130 to 134 atoms): 56 to 431 s each on 8 vCPUs (AMD EPYC, Intel Xeon).", "search for the step's paths with the learned potential PET-MAD and D3(BJ) (130 atoms): 4,588 s on 16 vCPUs (Intel Xeon).", "searches for saddles and their ends with a learned potential, and not DFT, 3 runs (130 atoms): 39 to 274 s each on one shared H100.", "single points of a molecule or a capped cluster in HSE06-D3(BJ), ωB97M-V, r²SCAN+rVV10, in a triple-zeta basis, in PySCF, 4 runs (4 to 26 atoms): 15 to 254 s each on 8 vCPUs (AMD EPYC).", "single points of a molecule or a capped cluster in HSE06-D3(BJ), ωB97M-V, r²SCAN+rVV10, in a triple-zeta basis, in PySCF, 3 runs (30 atoms): 225 to 305 s each on 16 vCPUs (AMD EPYC, Intel Xeon)."]}